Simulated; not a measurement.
{"formula": "AuGaTe", "space_group": "P2_1/c", "property": "refractive index and optical absorption", "method": {"name": "r²SCAN+rVV10 by independent particles, moved to HSE06's gap, without excitons, local fields, phonons or spin–orbit coupling", "program": "dft", "known_error": "In our tests on 54 crystals with direct gaps over 1.2 eV, it missed the refractive index measured below the gap by 3% on average, while Abbe numbers were about a quarter too high, and absorption near the edge was often only half the measured."}, "notes": ["If p, d or f levels of Au and Te form a band edge, spin–orbit coupling mixes them, which can shrink the spread between polarisations.", "Coordinates of k are in the reciprocal axes of the conventional cell.", "The remaining notes are on the crystal's structure and ground state.", "Without spin–orbit coupling, a narrow gap in r²SCAN+rVV10 of a compound of Sb, Te, Hg or Tl can be too wide as well as too narrow."], "structure": {"cell": {"a": 6.75, "b": 6.588, "c": 7.493, "beta": 115.87}, "sites": [["Au", "4e", 0.2329, 0.238, 0.2467], ["Ga", "4e", 0.1192, 0.6064, 0.7965], ["Te", "4e", 0.3535, 0.6201, 0.1992]], "relaxed_in": "r²SCAN+rVV10", "starting_structure": "a calculated one from the Alexandria database"}, "values": {"refractive_index_at_long_wavelengths": 4.26, "electronic_permittivity": 18.1, "refractive_index_at_589_nm": 5.2, "refractive_index_at_589_nm_by_polarisation": {"perpendicular to the ab plane": 3.97, "along b": 5.62, "along a": 5.9}, "birefringence_at_long_wavelengths": 1.527, "birefringence_at_589_nm": 1.932, "abbe_number": null, "onset_of_direct_absorption_at_1_per_μm_eV": 0.88, "onset_above_band_gap_eV": 0.33, "onset_of_direct_absorption_at_10_per_μm_eV": 1.35, "direct_absorption_at_589_nm_per_μm": 40, "efficiency_of_an_ideal_solar_cell_0.5_μm_thick_by_direct_absorption_percent": 13.2}, "ground_state": {"method": "r²SCAN+rVV10", "program": "dft", "energy_above_hull_meV_per_atom": 34, "magnetic_order": "none"}, "notes_on_the_results": {"notes": ["Every transition is moved up by 0.22 eV, which makes the least direct gap 0.86 eV, as in HSE06. The band gap in HSE06 is 0.55 eV, and without phonons nothing is absorbed between the two.", "The transition across r²SCAN+rVV10's least direct gap, at a point near k = (0.45, 0.41, −0.16), is allowed: its Kane energy 2|p|²/m is 1.31 eV, as a mean over polarisations.", "Some polarisation reaches 1 per μm at 0.86 eV, and at 1.34 eV all of them do, a spread of 0.49 eV. The first polarisation lies along b and the last nearly perpendicular to the ab plane, 90° apart.", "Up to 8 eV, the mean ε₂, smoothed, has a peak of 24 at 2.3 eV.", "Light of 589 nm lies above the direct gap, so the index there is the real part of a complex one, which we haven't tested and which can change fast with the wavelength. The mean index doesn't rise from 656 nm to 486, where it is 4.91 and 4.03, so it has no Abbe number.", "Sunlight (AM1.5G) offers 64.9 mA/cm² above the band gap of 0.55 eV, of which a film 500 nm thick on a mirror, with no reflection at its front, absorbs 51.2 by direct transitions. With only the radiative loss of a perfect absorber with that gap, a film's efficiency would be 13.2%.", "The onsets share the error of HSE06's gap. In our tests on 27 semiconductors to which it gave under 1 eV, HSE06 missed the measured gap by 0.2 eV on average."]}, "run_times": {"this_property": ["HSE06 single point with band energies (12 atoms, 48 k-points, bands at 7 k-points): 59 s on 16 vCPUs (AMD EPYC).", "r²SCAN+rVV10 single point with independent-particle optics, 2 runs (12 atoms, 120 k-points): 20 s (1 k-point for the optics, 19 empty bands) and 9.4 min (55 empty bands) on 16 vCPUs (AMD EPYC).", "Together these used 2.9 vCPU-hours."]}}